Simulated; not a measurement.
{"material": "amorphous Al₀.₆La₀.₄O₁.₅ on GaN", "family": "amorphous insulators on GaN and silicon carbide", "design": {"channel": "GaN", "host": "Al", "guest": "La", "share": 0.4, "nitrogen": 0}, "what": "one periodic stack of amorphous Al₀.₆La₀.₄O₁.₅ and GaN(0001), with two interfaces", "formula": "Al28Ga120La18H18N120O78", "method": "Quenched from the melt with the learned potential PET-MAD, and partly relaxed in r²SCAN with the channel's inner planes held. The barriers use this stack's line-up, HSE06 edges for the channel, and dielectric-dependent PBE0 edges for the vibrating glass. The channel is two mirrored halves, whose backs are capped with hydrogen and face each other across a gap.", "check_against_measurements": {"summary": "Barriers for holes were compared with 18 photoemission values from three groups, mostly of simple oxides on GaN. A change of insulator within one group's values was 0.63 eV off, against 1.03 eV for predicting no change, but among the metal oxides alone it was hardly better than predicting no change. Barriers for electrons failed the same check (1.6 eV off, no better than no change), and oxynitrides, the interface's own dipole and the other properties are unchecked.", "properties": {"barrier for holes": {"bar": "missed, with an error in a change of 0.63 eV, where 0.5 was allowed and predicting no change gives 1.03", "least_change_taken_as_resolved": "0.65 eV"}}, "failed": {"barrier for electrons": "an error in a change of 1.63 eV, against a bar of 0.50 and 1.60 for predicting no change"}}, "known_limit": "Against 12 measured cases on GaN and SiC, ten of this method's conduction edges were within about 0.8 eV, as often high as low. MgO's was about 3 eV too low, and that of an oxide of Al and Ti 1.5 eV too high. So a change in the barrier for electrons between insulators was no better than predicting none.", "caveats": ["By our own rule, a cell is partly crystallised if its cations' strongest Bragg peak is over half a perfect crystal's. Glassy ones have 0.15 to 0.4 of it, and some lie between.", "The hybrid's gaps of these glasses can miss those of real films by about 2 eV either way. Silica's is 9.9 eV against a measured 8.9 (Afanas'ev and Stesmans, 2000), and MgO's barriers on GaN are 2.3 eV for holes and 0.1 for electrons, against a measured 1.2 and 2.8 (Supardan and colleagues, 2019)."], "against_photoemission": "This very pair wasn't compared. In the check's Al₂O₃ on GaN, the insulator's conduction edge over the channel's valence edge is 0.13 eV above the median of 3 series of measurements (whose values span 0.8 eV), and the barrier for holes is within 0.1 eV of the median of 2 series of measurements (whose values span 0.8 eV). In the check's Al₀.₆₄Ti₀.₃₆O₁.₆₈ on GaN, the insulator's conduction edge over the channel's valence edge is 1.55 eV above one group's measured value, and the barrier for holes is 0.66 eV above one group's measured value. This design may miss by another amount.", "quench_ps": 13.8, "partly_crystallised": false, "strongest_bragg_peak_of_the_cations": 0.242, "barriers_ev": {"electrons": 2.678, "holes": 0.494}, "r2scan_gap_at_one_k_point_ev": 1.402, "largest_force_left_ev_angstrom": 0.065, "structure_from_learned_potential": {"lattice_angstrom": [[9.567, 5.524, 0.0], [-9.567, 5.524, 0.0], [0.0, 0.0, 47.188]], "sites_fractional": [["Ga", 0.0081, 0.509, 0.5944], ["Ga", 0.1709, 0.836, 0.5927], ["Ga", 0.0001, 0.0004, 0.589], ["Ga", 0.169, 0.3406, 0.5934], ["Ga", 0.3378, 0.6713, 0.5954], ["Ga", 0.3341, 0.1657, 0.592], ["Ga", 0.4971, 0.4986, 0.5956], ["Ga", 0.6654, 0.8363, 0.5976], ["Ga", 0.5024, 0.0025, 0.591], ["Ga", 0.6686, 0.3336, 0.5867], ["Ga", 0.8242, 0.6599, 0.5993], ["Ga", 0.8393, 0.1725, 0.595], ["N", 0.1716, 0.6716, 0.5796], ["N", 0.3336, 0.0024, 0.5786], ["N", 0.1669, 0.1689, 0.5804], ["N", 0.3355, 0.5033, 0.5806], ["N", 0.5038, 0.8362, 0.5805], ["N", 0.501, 0.3341, 0.5803], ["N", 0.6643, 0.6676, 0.5827], ["N", 0.8338, 0.0019, 0.5816], ["N", 0.6742, 0.1698, 0.5794], ["N", 0.836, 0.5029, 0.5814], ["N", 0.9956, 0.829, 0.5832], ["N", 0.0027, 0.3393, 0.5808], ["Ga", 0.1682, 0.667, 0.5391], ["Ga", 0.3331, 0.9998, 0.5382], ["Ga", 0.1672, 0.168, 0.5385], ["Ga", 0.334, 0.5014, 0.5395], ["Ga", 0.5003, 0.8322, 0.5396], ["Ga", 0.499, 0.3343, 0.5384], ["Ga", 0.6665, 0.6672, 0.5409], ["Ga", 0.8312, 0.9994, 0.5394], ["Ga", 0.6679, 0.1658, 0.538], ["Ga", 0.8361, 0.5029, 0.5392], ["Ga", 0.9989, 0.8308, 0.5397], ["Ga", 0.0003, 0.3344, 0.5395], ["N", 0.0, 0.5, 0.526], ["N", 0.1667, 0.8333, 0.526], ["N", 0.0, 0.0, 0.526], ["N", 0.1667, 0.3333, 0.526], ["N", 0.3333, 0.6667, 0.526], ["N", 0.3333, 0.1667, 0.526], ["N", 0.5, 0.5, 0.526], ["N", 0.6667, 0.8333, 0.526], ["N", 0.5, 0.0, 0.526], ["N", 0.6667, 0.3333, 0.526], ["N", 0.8333, 0.6667, 0.526], ["N", 0.8333, 0.1667, 0.526], ["Ga", 0.0, 0.5, 0.4845], ["Ga", 0.1667, 0.8333, 0.4845], ["Ga", 0.0, 0.0, 0.4845], ["Ga", 0.1667, 0.3333, 0.4845], ["Ga", 0.3333, 0.6667, 0.4845], ["Ga", 0.3333, 0.1667, 0.4845], ["Ga", 0.5, 0.5, 0.4845], ["Ga", 0.6667, 0.8333, 0.4845], ["Ga", 0.5, 0.0, 0.4845], ["Ga", 0.6667, 0.3333, 0.4845], ["Ga", 0.8333, 0.6667, 0.4845], ["Ga", 0.8333, 0.1667, 0.4845], ["N", 0.1667, 0.6667, 0.4709], ["N", 0.3333, 1.0, 0.4709], ["N", 0.1667, 0.1667, 0.4709], ["N", 0.3333, 0.5, 0.4709], ["N", 0.5, 0.8333, 0.4709], ["N", 0.5, 0.3333, 0.4709], ["N", 0.6667, 0.6667, 0.4709], ["N", 0.8333, 1.0, 0.4709], ["N", 0.6667, 0.1667, 0.4709], ["N", 0.8333, 0.5, 0.4709], ["N", 0.0, 0.8333, 0.4709], ["N", 1.0, 0.3333, 0.4709], ["Ga", 0.1667, 0.6667, 0.4295], ["Ga", 0.3333, 1.0, 0.4295], ["Ga", 0.1667, 0.1667, 0.4295], ["Ga", 0.3333, 0.5, 0.4295], ["Ga", 0.5, 0.8333, 0.4295], ["Ga", 0.5, 0.3333, 0.4295], ["Ga", 0.6667, 0.6667, 0.4295], ["Ga", 0.8333, 1.0, 0.4295], ["Ga", 0.6667, 0.1667, 0.4295], ["Ga", 0.8333, 0.5, 0.4295], ["Ga", 0.0, 0.8333, 0.4295], ["Ga", 1.0, 0.3333, 0.4295], ["N", 0.0, 0.5, 0.4159], ["N", 0.1667, 0.8333, 0.4159], ["N", 0.0, 0.0, 0.4159], ["N", 0.1667, 0.3333, 0.4159], ["N", 0.3333, 0.6667, 0.4159], ["N", 0.3333, 0.1667, 0.4159], ["N", 0.5, 0.5, 0.4159], ["N", 0.6667, 0.8333, 0.4159], ["N", 0.5, 0.0, 0.4159], ["N", 0.6667, 0.3333, 0.4159], ["N", 0.8333, 0.6667, 0.4159], ["N", 0.8333, 0.1667, 0.4159], ["Ga", 0.0, 0.5, 0.3744], ["Ga", 0.1667, 0.8333, 0.3744], ["Ga", 0.0, 0.0, 0.3744], ["Ga", 0.1667, 0.3333, 0.3744], ["Ga", 0.3333, 0.6667, 0.3744], ["Ga", 0.3333, 0.1667, 0.3744], ["Ga", 0.5, 0.5, 0.3744], ["Ga", 0.6667, 0.8333, 0.3744], ["Ga", 0.5, 0.0, 0.3744], ["Ga", 0.6667, 0.3333, 0.3744], ["Ga", 0.8333, 0.6667, 0.3744], ["Ga", 0.8333, 0.1667, 0.3744], ["N", 0.1667, 0.6667, 0.3609], ["N", 0.3333, 1.0, 0.3609], ["N", 0.1667, 0.1667, 0.3609], ["N", 0.3333, 0.5, 0.3609], ["N", 0.5, 0.8333, 0.3609], ["N", 0.5, 0.3333, 0.3609], ["N", 0.6667, 0.6667, 0.3609], ["N", 0.8333, 1.0, 0.3609], ["N", 0.6667, 0.1667, 0.3609], ["N", 0.8333, 0.5, 0.3609], ["N", 0.0, 0.8333, 0.3609], ["N", 1.0, 0.3333, 0.3609], ["H", 0.3333, 1.0, 0.3393], ["H", 0.1667, 0.1667, 0.3393], ["H", 0.3333, 0.5, 0.3393], ["H", 0.5, 0.8333, 0.3393], ["H", 0.6667, 0.6667, 0.3393], ["H", 0.6667, 0.1667, 0.3393], ["H", 0.8333, 0.5, 0.3393], ["H", 0.0, 0.8333, 0.3393], ["H", 1.0, 0.3333, 0.3393], ["Ga", 0.9964, 0.5008, 0.0024], ["Ga", 0.1602, 0.8298, 1.0], ["Ga", 0.0039, 0.0049, 0.0013], ["Ga", 0.1714, 0.3387, 0.0025], ["Ga", 0.3335, 0.6694, 0.9977], ["Ga", 0.336, 0.1639, 0.9986], ["Ga", 0.5002, 0.4999, 0.9999], ["Ga", 0.6659, 0.8308, 0.0013], ["Ga", 0.5052, 0.0008, 0.998], ["Ga", 0.666, 0.3315, 0.999], ["Ga", 0.8298, 0.6623, 0.0016], ["Ga", 0.8354, 0.1683, 0.0014], ["N", 0.1663, 0.6662, 0.0133], ["N", 0.3336, 0.996, 0.0123], ["N", 0.1715, 0.1694, 0.0134], ["N", 0.3375, 0.506, 0.0138], ["N", 0.5006, 0.8335, 0.0129], ["N", 0.4991, 0.3316, 0.0127], ["N", 0.6658, 0.665, 0.0144], ["N", 0.8341, 0.0001, 0.0136], ["N", 0.6675, 0.1668, 0.0134], ["N", 0.8296, 0.4979, 0.0148], ["N", 0.9955, 0.8335, 0.0136], ["N", 0.0012, 0.3349, 0.0149], ["Ga", 0.1675, 0.6669, 0.0549], ["Ga", 0.334, 0.9996, 0.0542], ["Ga", 0.1681, 0.1671, 0.0552], ["Ga", 0.3348, 0.502, 0.055], ["Ga", 0.4995, 0.8334, 0.0545], ["Ga", 0.5, 0.3331, 0.0545], ["Ga", 0.6663, 0.6662, 0.0555], ["Ga", 0.8333, 0.9999, 0.0553], ["Ga", 0.6662, 0.1666, 0.0548], ["Ga", 0.8323, 0.4992, 0.0557], ["Ga", 0.9995, 0.8331, 0.0553], ["Ga", 0.0, 0.3334, 0.0558], ["N", 0.0, 0.5, 0.0686], ["N", 0.1667, 0.8333, 0.0686], ["N", 0.0, 0.0, 0.0686], ["N", 0.1667, 0.3333, 0.0686], ["N", 0.3333, 0.6667, 0.0686], ["N", 0.3333, 0.1667, 0.0686], ["N", 0.5, 0.5, 0.0686], ["N", 0.6667, 0.8333, 0.0686], ["N", 0.5, 0.0, 0.0686], ["N", 0.6667, 0.3333, 0.0686], ["N", 0.8333, 0.6667, 0.0686], ["N", 0.8333, 0.1667, 0.0686], ["Ga", 0.0, 0.5, 0.1101], ["Ga", 0.1667, 0.8333, 0.1101], ["Ga", 0.0, 0.0, 0.1101], ["Ga", 0.1667, 0.3333, 0.1101], ["Ga", 0.3333, 0.6667, 0.1101], ["Ga", 0.3333, 0.1667, 0.1101], ["Ga", 0.5, 0.5, 0.1101], ["Ga", 0.6667, 0.8333, 0.1101], ["Ga", 0.5, 0.0, 0.1101], ["Ga", 0.6667, 0.3333, 0.1101], ["Ga", 0.8333, 0.6667, 0.1101], ["Ga", 0.8333, 0.1667, 0.1101], ["N", 0.1667, 0.6667, 0.1236], ["N", 0.3333, 1.0, 0.1236], ["N", 0.1667, 0.1667, 0.1236], ["N", 0.3333, 0.5, 0.1236], ["N", 0.5, 0.8333, 0.1236], ["N", 0.5, 0.3333, 0.1236], ["N", 0.6667, 0.6667, 0.1236], ["N", 0.8333, 1.0, 0.1236], ["N", 0.6667, 0.1667, 0.1236], ["N", 0.8333, 0.5, 0.1236], ["N", 0.0, 0.8333, 0.1236], ["N", 1.0, 0.3333, 0.1236], ["Ga", 0.1667, 0.6667, 0.1651], ["Ga", 0.3333, 1.0, 0.1651], ["Ga", 0.1667, 0.1667, 0.1651], ["Ga", 0.3333, 0.5, 0.1651], ["Ga", 0.5, 0.8333, 0.1651], ["Ga", 0.5, 0.3333, 0.1651], ["Ga", 0.6667, 0.6667, 0.1651], ["Ga", 0.8333, 1.0, 0.1651], ["Ga", 0.6667, 0.1667, 0.1651], ["Ga", 0.8333, 0.5, 0.1651], ["Ga", 0.0, 0.8333, 0.1651], ["Ga", 1.0, 0.3333, 0.1651], ["N", 0.0, 0.5, 0.1787], ["N", 0.1667, 0.8333, 0.1787], ["N", 0.0, 0.0, 0.1787], ["N", 0.1667, 0.3333, 0.1787], ["N", 0.3333, 0.6667, 0.1787], ["N", 0.3333, 0.1667, 0.1787], ["N", 0.5, 0.5, 0.1787], ["N", 0.6667, 0.8333, 0.1787], ["N", 0.5, 0.0, 0.1787], ["N", 0.6667, 0.3333, 0.1787], ["N", 0.8333, 0.6667, 0.1787], ["N", 0.8333, 0.1667, 0.1787], ["Ga", 0.0, 0.5, 0.2202], ["Ga", 0.1667, 0.8333, 0.2202], ["Ga", 0.0, 0.0, 0.2202], ["Ga", 0.1667, 0.3333, 0.2202], ["Ga", 0.3333, 0.6667, 0.2202], ["Ga", 0.3333, 0.1667, 0.2202], ["Ga", 0.5, 0.5, 0.2202], ["Ga", 0.6667, 0.8333, 0.2202], ["Ga", 0.5, 0.0, 0.2202], ["Ga", 0.6667, 0.3333, 0.2202], ["Ga", 0.8333, 0.6667, 0.2202], ["Ga", 0.8333, 0.1667, 0.2202], ["N", 0.1667, 0.6667, 0.2337], ["N", 0.3333, 1.0, 0.2337], ["N", 0.1667, 0.1667, 0.2337], ["N", 0.3333, 0.5, 0.2337], ["N", 0.5, 0.8333, 0.2337], ["N", 0.5, 0.3333, 0.2337], ["N", 0.6667, 0.6667, 0.2337], ["N", 0.8333, 1.0, 0.2337], ["N", 0.6667, 0.1667, 0.2337], ["N", 0.8333, 0.5, 0.2337], ["N", 0.0, 0.8333, 0.2337], ["N", 1.0, 0.3333, 0.2337], ["H", 0.3333, 1.0, 0.2553], ["H", 0.1667, 0.1667, 0.2553], ["H", 0.3333, 0.5, 0.2553], ["H", 0.5, 0.8333, 0.2553], ["H", 0.6667, 0.6667, 0.2553], ["H", 0.6667, 0.1667, 0.2553], ["H", 0.8333, 0.5, 0.2553], ["H", 0.0, 0.8333, 0.2553], ["H", 1.0, 0.3333, 0.2553], ["La", 0.8496, 0.465, 0.6674], ["O", 0.5279, 0.6091, 0.7668], ["O", 0.4956, 0.8512, 0.8844], ["O", 0.7999, 0.0643, 0.7053], ["La", 0.6473, 0.0354, 0.6661], ["O", 0.285, 0.9065, 0.7887], ["O", 0.2136, 0.8567, 0.6311], ["O", 0.1677, 0.3698, 0.964], ["O", 0.138, 0.9508, 0.9179], ["O", 0.4811, 0.0908, 0.7482], ["La", 0.7317, 0.5324, 0.8643], ["Al", 0.3541, 0.0188, 0.644], ["O", 0.3076, 0.4325, 0.8073], ["O", 0.01, 0.2282, 0.7859], ["Al", 0.8241, 0.4899, 0.9435], ["O", 0.9704, 0.6312, 0.9204], ["Al", 0.253, 0.8864, 0.6989], ["O", 0.3223, 0.1555, 0.6316], ["Al", 0.1927, 0.6937, 0.6466], ["O", 0.8084, 0.786, 0.6983], ["O", 0.3321, 0.6794, 0.6335], ["O", 0.2996, 0.867, 0.8525], ["O", 0.9578, 0.4679, 0.9633], ["Al", 0.6183, 0.5167, 0.7686], ["O", 0.7352, 0.3408, 0.8414], ["Al", 0.0024, 0.7943, 0.9342], ["O", 0.8683, 0.1806, 0.9623], ["O", 0.8215, 0.8529, 0.8032], ["O", 0.9787, 0.5206, 0.8682], ["O", 0.4901, 0.1008, 0.904], ["Al", 0.146, 0.1247, 0.6933], ["O", 0.6654, 0.2478, 0.6767], ["Al", 0.7937, 0.6349, 0.7145], ["O", 0.1209, 0.995, 0.8213], ["La", 0.7762, 0.0465, 0.7883], ["Al", 0.8619, 0.8118, 0.7693], ["O", 0.8055, 0.9145, 0.7514], ["O", 0.1695, 0.3247, 0.6324], ["O", 0.1877, 0.3233, 0.8571], ["Al", 0.6842, 0.336, 0.8065], ["O", 0.6646, 0.8498, 0.6359], ["O", 0.4581, 0.4534, 0.6333], ["O", 0.9777, 0.3444, 0.742], ["Al", 0.8476, 0.9512, 0.9442], ["O", 0.2754, 0.1554, 0.7765], ["O", 0.5713, 0.7784, 0.7108], ["Al", 0.9419, 0.8818, 0.8318], ["O", 0.9271, 0.7179, 0.8386], ["O", 0.9156, 0.584, 0.7083], ["O", 0.855, 0.1871, 0.6334], ["Al", 0.4699, 0.6955, 0.742], ["O", 0.232, 0.6598, 0.9007], ["Al", 0.1762, 0.0964, 0.9396], ["O", 0.3343, 0.6854, 0.9586], ["O", 0.6508, 0.4987, 0.6948], ["La", 0.5317, 0.0604, 0.8533], ["O", 0.5077, 0.1969, 0.8068], ["La", 0.3257, 0.2495, 0.8331], ["La", 0.1066, 0.5923, 0.7312], ["Al", 0.3903, 0.9133, 0.7599], ["O", 0.5869, 0.6028, 0.911], ["O", 0.2899, 0.6231, 0.8418], ["O", 0.0904, 0.1916, 0.7208], ["O", 0.8058, 0.6267, 0.9615], ["La", 0.3294, 0.5208, 0.9297], ["O", 0.9057, 0.9626, 0.8596], ["Al", 0.1721, 0.9779, 0.7867], ["O", 0.0342, 0.5532, 0.6321], ["O", 0.0175, 0.3989, 0.8247], ["O", 0.0319, 0.8501, 0.7686], ["O", 0.7807, 0.6124, 0.6361], ["Al", 0.4487, 0.1915, 0.7719], ["O", 0.3015, 0.5547, 0.7349], ["Al", 0.7551, 0.8925, 0.7163], ["La", 0.114, 0.7057, 0.8205], ["La", 0.3303, 0.8889, 0.9322], ["O", 0.7728, 0.6434, 0.7514], ["O", 0.2279, 0.2427, 0.9171], ["O", 0.0412, 0.1066, 0.6641], ["La", 0.4856, 0.3067, 0.9181], ["O", 0.3283, 0.1469, 0.9594], ["O", 0.1732, 0.7212, 0.6816], ["Al", 0.0086, 0.3465, 0.9526], ["O", 0.6154, 0.9456, 0.8252], ["Al", 0.3288, 0.7446, 0.87], ["O", 0.4872, 0.3214, 0.8674], ["O", 0.5094, 0.0492, 0.6277], ["Al", 0.8926, 0.3546, 0.8527], ["O", 0.6744, 0.3352, 0.96], ["O", 0.124, 0.8137, 0.962], ["O", 0.5269, 0.0091, 0.9591], ["Al", 0.1926, 0.4422, 0.8325], ["O", 0.8495, 0.808, 0.9251], ["La", 0.5165, 0.6992, 0.8127], ["O", 0.0699, 0.5544, 0.7804], ["O", 0.3176, 0.2751, 0.6827], ["Al", 0.954, 0.2289, 0.7139], ["Al", 0.6758, 0.6621, 0.9446], ["O", 0.0151, 0.0265, 0.9605], ["O", 0.5187, 0.3517, 0.7525], ["Al", 0.3097, 0.302, 0.6468], ["La", 0.2214, 0.339, 0.7591], ["O", 0.6656, 0.4826, 0.8015], ["La", 0.4988, 0.247, 0.7051], ["O", 0.2851, 0.83, 0.7308], ["O", 0.0338, 0.3897, 0.9163], ["O", 0.1907, 0.0013, 0.7014], ["La", 0.0162, 0.1671, 0.8864], ["O", 0.622, 0.6584, 0.8487], ["O", 0.4046, 0.002, 0.6783], ["O", 0.812, 0.0273, 0.9158], ["O", 0.5129, 0.5212, 0.9608], ["O", 0.9858, 0.3291, 0.6821], ["Al", 0.0103, 0.2389, 0.6538], ["Al", 0.9686, 0.3681, 0.7833], ["La", 0.6132, 0.6522, 0.6647], ["O", 0.6966, 0.8222, 0.9623], ["O", 0.7844, 0.2827, 0.7872], ["O", 0.7341, 0.4069, 0.9103], ["La", 0.6908, 0.8249, 0.8832], ["Al", 0.0477, 0.5481, 0.902], ["O", 0.8275, 0.2013, 0.8723], ["La", 0.7031, 0.1657, 0.9251], ["O", 0.4874, 0.8289, 0.7665]]}, "structure_after_r2scan": {"lattice_angstrom": [[9.567, 5.524, 0.0], [-9.567, 5.524, 0.0], [0.0, 0.0, 47.188]], "sites_fractional": [["Ga", 0.0072, 0.5068, 0.5946], ["Ga", 0.1699, 0.8342, 0.5932], ["Ga", 0.9999, 0.9999, 0.5901], ["Ga", 0.168, 0.3391, 0.5941], ["Ga", 0.3372, 0.6701, 0.5959], ["Ga", 0.3333, 0.1638, 0.5924], ["Ga", 0.4957, 0.4964, 0.5964], ["Ga", 0.6647, 0.8346, 0.5981], ["Ga", 0.5013, 0.0012, 0.5918], ["Ga", 0.6679, 0.3327, 0.5878], ["Ga", 0.8231, 0.6573, 0.5995], ["Ga", 0.8378, 0.1705, 0.5954], ["N", 0.1708, 0.6703, 0.5797], ["N", 0.3327, 0.0008, 0.5788], ["N", 0.1667, 0.1681, 0.5806], ["N", 0.3346, 0.5019, 0.5809], ["N", 0.5031, 0.8354, 0.5808], ["N", 0.5002, 0.3326, 0.5806], ["N", 0.663, 0.6654, 0.5829], ["N", 0.8333, 0.0004, 0.5817], ["N", 0.6728, 0.1685, 0.5797], ["N", 0.8357, 0.5012, 0.5813], ["N", 0.9952, 0.8284, 0.5833], ["N", 0.002, 0.3373, 0.5809], ["Ga", 0.1682, 0.6669, 0.5393], ["Ga", 0.3331, 0.9996, 0.5385], ["Ga", 0.1669, 0.1679, 0.5389], ["Ga", 0.3339, 0.5012, 0.54], ["Ga", 0.5002, 0.8322, 0.5399], ["Ga", 0.4991, 0.3343, 0.5388], ["Ga", 0.666, 0.6668, 0.5413], ["Ga", 0.8312, 0.9992, 0.5398], ["Ga", 0.6678, 0.1658, 0.5385], ["Ga", 0.8358, 0.5024, 0.5395], ["Ga", 0.9987, 0.8309, 0.5401], ["Ga", 0.0004, 0.3342, 0.5398], ["N", 0.0, 0.5, 0.526], ["N", 0.1667, 0.8333, 0.526], ["N", 0.0, 0.0, 0.526], ["N", 0.1667, 0.3333, 0.526], ["N", 0.3333, 0.6667, 0.526], ["N", 0.3333, 0.1667, 0.526], ["N", 0.5, 0.5, 0.526], ["N", 0.6667, 0.8333, 0.526], ["N", 0.5, 0.0, 0.526], ["N", 0.6667, 0.3333, 0.526], ["N", 0.8333, 0.6667, 0.526], ["N", 0.8333, 0.1667, 0.526], ["Ga", 0.0, 0.5, 0.4845], ["Ga", 0.1667, 0.8333, 0.4845], ["Ga", 0.0, 0.0, 0.4845], ["Ga", 0.1667, 0.3333, 0.4845], ["Ga", 0.3333, 0.6667, 0.4845], ["Ga", 0.3333, 0.1667, 0.4845], ["Ga", 0.5, 0.5, 0.4845], ["Ga", 0.6667, 0.8333, 0.4845], ["Ga", 0.5, 0.0, 0.4845], ["Ga", 0.6667, 0.3333, 0.4845], ["Ga", 0.8333, 0.6667, 0.4845], ["Ga", 0.8333, 0.1667, 0.4845], ["N", 0.1667, 0.6667, 0.4709], ["N", 0.3333, 1.0, 0.4709], ["N", 0.1667, 0.1667, 0.4709], ["N", 0.3333, 0.5, 0.4709], ["N", 0.5, 0.8333, 0.4709], ["N", 0.5, 0.3333, 0.4709], ["N", 0.6667, 0.6667, 0.4709], ["N", 0.8333, 1.0, 0.4709], ["N", 0.6667, 0.1667, 0.4709], ["N", 0.8333, 0.5, 0.4709], ["N", 0.0, 0.8333, 0.4709], ["N", 1.0, 0.3333, 0.4709], ["Ga", 0.1667, 0.6667, 0.4295], ["Ga", 0.3333, 1.0, 0.4295], ["Ga", 0.1667, 0.1667, 0.4295], ["Ga", 0.3333, 0.5, 0.4295], ["Ga", 0.5, 0.8333, 0.4295], ["Ga", 0.5, 0.3333, 0.4295], ["Ga", 0.6667, 0.6667, 0.4295], ["Ga", 0.8333, 1.0, 0.4295], ["Ga", 0.6667, 0.1667, 0.4295], ["Ga", 0.8333, 0.5, 0.4295], ["Ga", 0.0, 0.8333, 0.4295], ["Ga", 1.0, 0.3333, 0.4295], ["N", 0.0, 0.5, 0.4159], ["N", 0.1667, 0.8333, 0.4159], ["N", 0.0, 0.0, 0.4159], ["N", 0.1667, 0.3333, 0.4159], ["N", 0.3333, 0.6667, 0.4159], ["N", 0.3333, 0.1667, 0.4159], ["N", 0.5, 0.5, 0.4159], ["N", 0.6667, 0.8333, 0.4159], ["N", 0.5, 0.0, 0.4159], ["N", 0.6667, 0.3333, 0.4159], ["N", 0.8333, 0.6667, 0.4159], ["N", 0.8333, 0.1667, 0.4159], ["Ga", 0.0, 0.5, 0.3744], ["Ga", 0.1667, 0.8333, 0.3744], ["Ga", 0.0, 0.0, 0.3744], ["Ga", 0.1667, 0.3333, 0.3744], ["Ga", 0.3333, 0.6667, 0.3744], ["Ga", 0.3333, 0.1667, 0.3744], ["Ga", 0.5, 0.5, 0.3744], ["Ga", 0.6667, 0.8333, 0.3744], ["Ga", 0.5, 0.0, 0.3744], ["Ga", 0.6667, 0.3333, 0.3744], ["Ga", 0.8333, 0.6667, 0.3744], ["Ga", 0.8333, 0.1667, 0.3744], ["N", 0.1667, 0.6667, 0.3609], ["N", 0.3333, 1.0, 0.3609], ["N", 0.1667, 0.1667, 0.3609], ["N", 0.3333, 0.5, 0.3609], ["N", 0.5, 0.8333, 0.3609], ["N", 0.5, 0.3333, 0.3609], ["N", 0.6667, 0.6667, 0.3609], ["N", 0.8333, 1.0, 0.3609], ["N", 0.6667, 0.1667, 0.3609], ["N", 0.8333, 0.5, 0.3609], ["N", 0.0, 0.8333, 0.3609], ["N", 1.0, 0.3333, 0.3609], ["H", 0.3333, 1.0, 0.3393], ["H", 0.1667, 0.1667, 0.3393], ["H", 0.3333, 0.5, 0.3393], ["H", 0.5, 0.8333, 0.3393], ["H", 0.6667, 0.6667, 0.3393], ["H", 0.6667, 0.1667, 0.3393], ["H", 0.8333, 0.5, 0.3393], ["H", 0.0, 0.8333, 0.3393], ["H", 1.0, 0.3333, 0.3393], ["Ga", 0.9951, 0.5001, 0.0025], ["Ga", 0.1587, 0.8289, 0.9995], ["Ga", 0.0018, 0.0037, 0.0012], ["Ga", 0.1693, 0.3382, 0.0023], ["Ga", 0.3326, 0.6683, 0.9977], ["Ga", 0.3341, 0.1629, 0.9987], ["Ga", 0.4985, 0.4984, 0.9999], ["Ga", 0.6646, 0.8295, 0.0015], ["Ga", 0.5031, 0.9993, 0.998], ["Ga", 0.6652, 0.33, 0.999], ["Ga", 0.8273, 0.6604, 0.0016], ["Ga", 0.8336, 0.1673, 0.0016], ["N", 0.1654, 0.6659, 0.0133], ["N", 0.3318, 0.9951, 0.0124], ["N", 0.1695, 0.1687, 0.0134], ["N", 0.3362, 0.5048, 0.0139], ["N", 0.4997, 0.8325, 0.0131], ["N", 0.4982, 0.3304, 0.0128], ["N", 0.664, 0.6636, 0.0147], ["N", 0.8329, 0.9992, 0.0138], ["N", 0.6658, 0.1652, 0.0137], ["N", 0.8284, 0.497, 0.0151], ["N", 0.994, 0.8323, 0.0136], ["N", 0.9998, 0.3343, 0.0151], ["Ga", 0.1674, 0.6669, 0.0546], ["Ga", 0.3336, 0.9993, 0.054], ["Ga", 0.1679, 0.1672, 0.0549], ["Ga", 0.3346, 0.5019, 0.0548], ["Ga", 0.4993, 0.8333, 0.0544], ["Ga", 0.4999, 0.333, 0.0543], ["Ga", 0.6661, 0.6659, 0.0554], ["Ga", 0.8332, 0.9999, 0.0552], ["Ga", 0.6659, 0.1664, 0.0547], ["Ga", 0.8321, 0.4991, 0.0556], ["Ga", 0.9993, 0.833, 0.055], ["Ga", 0.9999, 0.3335, 0.0557], ["N", 0.0, 0.5, 0.0686], ["N", 0.1667, 0.8333, 0.0686], ["N", 0.0, 0.0, 0.0686], ["N", 0.1667, 0.3333, 0.0686], ["N", 0.3333, 0.6667, 0.0686], ["N", 0.3333, 0.1667, 0.0686], ["N", 0.5, 0.5, 0.0686], ["N", 0.6667, 0.8333, 0.0686], ["N", 0.5, 0.0, 0.0686], ["N", 0.6667, 0.3333, 0.0686], ["N", 0.8333, 0.6667, 0.0686], ["N", 0.8333, 0.1667, 0.0686], ["Ga", 0.0, 0.5, 0.1101], ["Ga", 0.1667, 0.8333, 0.1101], ["Ga", 0.0, 0.0, 0.1101], ["Ga", 0.1667, 0.3333, 0.1101], ["Ga", 0.3333, 0.6667, 0.1101], ["Ga", 0.3333, 0.1667, 0.1101], ["Ga", 0.5, 0.5, 0.1101], ["Ga", 0.6667, 0.8333, 0.1101], ["Ga", 0.5, 0.0, 0.1101], ["Ga", 0.6667, 0.3333, 0.1101], ["Ga", 0.8333, 0.6667, 0.1101], ["Ga", 0.8333, 0.1667, 0.1101], ["N", 0.1667, 0.6667, 0.1236], ["N", 0.3333, 1.0, 0.1236], ["N", 0.1667, 0.1667, 0.1236], ["N", 0.3333, 0.5, 0.1236], ["N", 0.5, 0.8333, 0.1236], ["N", 0.5, 0.3333, 0.1236], ["N", 0.6667, 0.6667, 0.1236], ["N", 0.8333, 1.0, 0.1236], ["N", 0.6667, 0.1667, 0.1236], ["N", 0.8333, 0.5, 0.1236], ["N", 0.0, 0.8333, 0.1236], ["N", 1.0, 0.3333, 0.1236], ["Ga", 0.1667, 0.6667, 0.1651], ["Ga", 0.3333, 1.0, 0.1651], ["Ga", 0.1667, 0.1667, 0.1651], ["Ga", 0.3333, 0.5, 0.1651], ["Ga", 0.5, 0.8333, 0.1651], ["Ga", 0.5, 0.3333, 0.1651], ["Ga", 0.6667, 0.6667, 0.1651], ["Ga", 0.8333, 1.0, 0.1651], ["Ga", 0.6667, 0.1667, 0.1651], ["Ga", 0.8333, 0.5, 0.1651], ["Ga", 0.0, 0.8333, 0.1651], ["Ga", 1.0, 0.3333, 0.1651], ["N", 0.0, 0.5, 0.1787], ["N", 0.1667, 0.8333, 0.1787], ["N", 0.0, 0.0, 0.1787], ["N", 0.1667, 0.3333, 0.1787], ["N", 0.3333, 0.6667, 0.1787], ["N", 0.3333, 0.1667, 0.1787], ["N", 0.5, 0.5, 0.1787], ["N", 0.6667, 0.8333, 0.1787], ["N", 0.5, 0.0, 0.1787], ["N", 0.6667, 0.3333, 0.1787], ["N", 0.8333, 0.6667, 0.1787], ["N", 0.8333, 0.1667, 0.1787], ["Ga", 0.0, 0.5, 0.2202], ["Ga", 0.1667, 0.8333, 0.2202], ["Ga", 0.0, 0.0, 0.2202], ["Ga", 0.1667, 0.3333, 0.2202], ["Ga", 0.3333, 0.6667, 0.2202], ["Ga", 0.3333, 0.1667, 0.2202], ["Ga", 0.5, 0.5, 0.2202], ["Ga", 0.6667, 0.8333, 0.2202], ["Ga", 0.5, 0.0, 0.2202], ["Ga", 0.6667, 0.3333, 0.2202], ["Ga", 0.8333, 0.6667, 0.2202], ["Ga", 0.8333, 0.1667, 0.2202], ["N", 0.1667, 0.6667, 0.2337], ["N", 0.3333, 1.0, 0.2337], ["N", 0.1667, 0.1667, 0.2337], ["N", 0.3333, 0.5, 0.2337], ["N", 0.5, 0.8333, 0.2337], ["N", 0.5, 0.3333, 0.2337], ["N", 0.6667, 0.6667, 0.2337], ["N", 0.8333, 1.0, 0.2337], ["N", 0.6667, 0.1667, 0.2337], ["N", 0.8333, 0.5, 0.2337], ["N", 0.0, 0.8333, 0.2337], ["N", 1.0, 0.3333, 0.2337], ["H", 0.3333, 1.0, 0.2553], ["H", 0.1667, 0.1667, 0.2553], ["H", 0.3333, 0.5, 0.2553], ["H", 0.5, 0.8333, 0.2553], ["H", 0.6667, 0.6667, 0.2553], ["H", 0.6667, 0.1667, 0.2553], ["H", 0.8333, 0.5, 0.2553], ["H", 0.0, 0.8333, 0.2553], ["H", 1.0, 0.3333, 0.2553], ["La", 0.8472, 0.4574, 0.6681], ["O", 0.5258, 0.6076, 0.7674], ["O", 0.4797, 0.8415, 0.886], ["O", 0.793, 0.0551, 0.7059], ["La", 0.6395, 0.0264, 0.6673], ["O", 0.2818, 0.9023, 0.7892], ["O", 0.2091, 0.8519, 0.6316], ["O", 0.1642, 0.3726, 0.9643], ["O", 0.1373, 0.951, 0.9174], ["O", 0.4712, 0.0852, 0.7479], ["La", 0.7206, 0.5256, 0.8633], ["Al", 0.349, 0.014, 0.6446], ["O", 0.2949, 0.4238, 0.8071], ["O", 0.9975, 0.2151, 0.7865], ["Al", 0.8194, 0.4876, 0.9437], ["O", 0.9672, 0.6268, 0.9209], ["Al", 0.2436, 0.8765, 0.6992], ["O", 0.3181, 0.1506, 0.6318], ["Al", 0.1884, 0.6881, 0.6468], ["O", 0.8073, 0.7785, 0.699], ["O", 0.3304, 0.6779, 0.6338], ["O", 0.2854, 0.8571, 0.8536], ["O", 0.9551, 0.468, 0.9639], ["Al", 0.6098, 0.5096, 0.7689], ["O", 0.7227, 0.3302, 0.8412], ["Al", 0.0045, 0.7933, 0.933], ["O", 0.8652, 0.1814, 0.9628], ["O", 0.8114, 0.8452, 0.8042], ["O", 0.9663, 0.5125, 0.868], ["O", 0.4868, 0.0962, 0.9046], ["Al", 0.136, 0.1119, 0.6927], ["O", 0.6636, 0.24, 0.6782], ["Al", 0.7899, 0.6264, 0.7153], ["O", 0.1154, 0.9901, 0.8222], ["La", 0.7641, 0.0342, 0.7887], ["Al", 0.8532, 0.8006, 0.7707], ["O", 0.8042, 0.9063, 0.7519], ["O", 0.1663, 0.3212, 0.633], ["O", 0.1818, 0.3218, 0.8578], ["Al", 0.6733, 0.3266, 0.8063], ["O", 0.6616, 0.845, 0.6363], ["O", 0.4546, 0.4484, 0.634], ["O", 0.9705, 0.3328, 0.7424], ["Al", 0.8443, 0.9421, 0.9438], ["O", 0.2622, 0.1439, 0.776], ["O", 0.5699, 0.7712, 0.7108], ["Al", 0.9358, 0.8777, 0.8323], ["O", 0.9182, 0.7135, 0.8396], ["O", 0.9091, 0.5724, 0.709], ["O", 0.8506, 0.1828, 0.6337], ["Al", 0.4673, 0.6907, 0.7422], ["O", 0.2213, 0.647, 0.9006], ["Al", 0.172, 0.0939, 0.9395], ["O", 0.3349, 0.6838, 0.9589], ["O", 0.6461, 0.4928, 0.6954], ["La", 0.5155, 0.053, 0.8535], ["O", 0.4962, 0.1901, 0.8065], ["La", 0.3148, 0.2427, 0.8333], ["La", 0.1031, 0.5812, 0.732], ["Al", 0.3839, 0.908, 0.7598], ["O", 0.5792, 0.6054, 0.9115], ["O", 0.277, 0.6147, 0.8415], ["O", 0.0808, 0.1788, 0.7203], ["O", 0.7954, 0.6177, 0.9624], ["La", 0.3279, 0.5195, 0.9291], ["O", 0.899, 0.9567, 0.8604], ["Al", 0.1647, 0.9688, 0.7877], ["O", 0.0318, 0.5467, 0.6323], ["O", 0.0031, 0.3844, 0.8252], ["O", 0.0204, 0.8308, 0.7728], ["O", 0.7765, 0.6038, 0.6359], ["Al", 0.4362, 0.1834, 0.7717], ["O", 0.2994, 0.5492, 0.7356], ["Al", 0.7534, 0.8848, 0.7169], ["La", 0.1016, 0.6987, 0.8206], ["La", 0.3311, 0.8831, 0.9309], ["O", 0.7663, 0.6337, 0.752], ["O", 0.2192, 0.2409, 0.9179], ["O", 0.034, 0.0967, 0.6632], ["La", 0.4785, 0.2995, 0.9178], ["O", 0.3227, 0.1465, 0.9598], ["O", 0.1671, 0.7122, 0.6818], ["Al", 0.0042, 0.3462, 0.9527], ["O", 0.6047, 0.9355, 0.8272], ["Al", 0.3164, 0.7343, 0.87], ["O", 0.4751, 0.3071, 0.8675], ["O", 0.5052, 0.0466, 0.6284], ["Al", 0.8795, 0.3452, 0.8528], ["O", 0.6737, 0.3296, 0.9602], ["O", 0.1228, 0.8131, 0.9617], ["O", 0.5216, 0.0044, 0.9594], ["Al", 0.1801, 0.4339, 0.8322], ["O", 0.8472, 0.8005, 0.9256], ["La", 0.5029, 0.6894, 0.8131], ["O", 0.0674, 0.5409, 0.7809], ["O", 0.3091, 0.2628, 0.6829], ["Al", 0.9473, 0.2194, 0.7141], ["Al", 0.6711, 0.6574, 0.9446], ["O", 0.0112, 0.0233, 0.9607], ["O", 0.5057, 0.3449, 0.753], ["Al", 0.3056, 0.2964, 0.6473], ["La", 0.2088, 0.3272, 0.7595], ["O", 0.6574, 0.4752, 0.8018], ["La", 0.4953, 0.2416, 0.7059], ["O", 0.2761, 0.822, 0.7313], ["O", 0.0161, 0.3802, 0.9163], ["O", 0.1755, 0.9856, 0.7014], ["La", 0.0086, 0.1628, 0.8864], ["O", 0.6039, 0.6469, 0.8494], ["O", 0.3968, 0.9945, 0.6789], ["O", 0.8061, 0.0197, 0.9165], ["O", 0.5082, 0.5177, 0.9611], ["O", 0.9812, 0.3206, 0.6824], ["Al", 0.0051, 0.2317, 0.6539], ["Al", 0.9579, 0.3558, 0.7837], ["La", 0.6147, 0.6482, 0.6655], ["O", 0.6959, 0.8177, 0.963], ["O", 0.7736, 0.2735, 0.7871], ["O", 0.7253, 0.4094, 0.9106], ["La", 0.679, 0.8223, 0.8824], ["Al", 0.0371, 0.54, 0.9015], ["O", 0.8156, 0.1953, 0.8737], ["La", 0.7023, 0.1636, 0.925], ["O", 0.4863, 0.8283, 0.7658]]}, "definitions": "The barrier for holes is the channel's valence edge less the insulator's, and that for electrons is the insulator's conduction edge less the channel's. By our own rule, the glass's valence edge passes over one filled level for every 20 anions, which in oxides usually puts it 0.2 to 0.7 eV under the highest, and with nitrogen can put it further. Its conduction edge passes over up to as many empty levels that are spread over fewer than ten atoms.", "run_times": ["r²SCAN and HSE06 on the channel's crystal (4 atoms): 11 s on 16 vCPUs (Intel Xeon).", "melt, quench and vibrations of the glass with PET-MAD, 6 runs (105 atoms): 1,071 to 1,302 s each on 4 vCPUs (Intel Xeon).", "r²SCAN relaxation of the glass in the DFT code, 6 runs (105 atoms): 210 to 512 s each on 16 vCPUs (AMD EPYC, Intel Xeon).", "levels of the glass in the DFT code, once with HSE06 and twice with dielectric-dependent PBE0, 6 runs (105 atoms): 208 to 375 s each on 16 vCPUs (AMD EPYC).", "melt and quench of the insulator on the channel with PET-MAD, 10 runs (292 atoms): 674 to 2,848 s each on 16 vCPUs (AMD EPYC, Intel Xeon).", "r²SCAN relaxation of the stack in the DFT code, 10 runs (382 atoms): 507 to 1,416 s each on 16 vCPUs (AMD EPYC, Intel Xeon)."]}